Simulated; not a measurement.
{"formula": "Na3Mn2Cl8", "space_group": "C2/m", "property": "electric field gradients and quadrupole couplings", "method": {"name": "r²SCAN+U+rVV10 (U = 1.7 eV on Mn)", "program": "dft", "known_error": "In our tests on 74 crystals, none a known magnet or with a U, 83 quadrupole couplings lay typically 10% from the measured ones, but small ones can be far off, and in four salts with nearly degenerate d orbitals Fe's Mössbauer splittings were mostly 1.6 to 3 times too large."}, "notes": ["The gradients are for atoms at rest. Vzz is the tensor's principal value of largest size. A coupling is the size of eQVzz/h, for the isotope's tabulated quadrupole moment Q (Stone, IAEA, INDC(NDS)-0833, 2021). A site's number counts its element's sites in the structure's order.", "The gradients are those of the magnetic state, whose order, uneven filling of the orbitals or slight distortion can give a site a gradient or an asymmetry that the structure's symmetry forbids. Where it makes a site's atoms differ, the largest is given. An NQR line leaves out the hyperfine field of that order, which would split it.", "The remaining notes are on the crystal's structure and ground state.", "r²SCAN+U+rVV10 can choose the wrong magnetic order, or give one to a crystal that really has none."], "caution": "Some of these results are doubtful; see the notes after them.", "values": {"sites": {"Na1": {"Vzz_1e21_V_per_m2": -0.27, "asymmetry": 0.77, "isotope": "23Na", "quadrupole_coupling_size_MHz": 0.675, "highest_NQR_line_MHz": 0.369}, "Na2": {"Vzz_1e21_V_per_m2": -0.47, "asymmetry": 0.87, "isotope": "23Na", "quadrupole_coupling_size_MHz": 1.18, "highest_NQR_line_MHz": 0.662}, "Mn": {"Vzz_1e21_V_per_m2": -1.53, "asymmetry": 0.6, "isotope": "55Mn", "quadrupole_coupling_size_MHz": 12.2, "highest_NQR_line_MHz": 3.45}, "Cl1": {"Vzz_1e21_V_per_m2": 12.7, "asymmetry": 0.05, "Vzz_axis": "towards a neighbouring Mn", "isotope": "35Cl", "quadrupole_coupling_size_MHz": 25.1, "highest_NQR_line_MHz": 12.6}, "Cl2": {"Vzz_1e21_V_per_m2": 14.1, "asymmetry": 0.09, "Vzz_axis": "towards a neighbouring Mn", "isotope": "35Cl", "quadrupole_coupling_size_MHz": 27.8, "highest_NQR_line_MHz": 13.9}, "Cl3": {"Vzz_1e21_V_per_m2": -8.79, "asymmetry": 0.39, "Vzz_axis": "towards a neighbouring Na", "isotope": "35Cl", "quadrupole_coupling_size_MHz": 17.4, "highest_NQR_line_MHz": 8.9}}}, "structure": {"cell": {"a": 13.132, "b": 7.536, "c": 6.343, "beta": 107.05}, "sites": [["Na", "2a", 0, 0, 0], ["Na", "4h", 0, 0.2592, 0.5], ["Mn", "4i", 0.2506, 0, 0.502], ["Cl", "4i", 0.1332, 0, 0.7271], ["Cl", "4i", 0.3607, 0, 0.2712], ["Cl", "8j", 0.1413, 0.2467, 0.263]], "relaxed_in": "r²SCAN+U+rVV10 (U = 1.7 eV on Mn)", "starting_structure": "a calculated one from the Alexandria database"}, "ground_state": {"method": "r²SCAN+U+rVV10", "program": "dft", "energy_above_hull_meV_per_atom": 56, "magnetic_order": "ferromagnetic"}, "notes_on_the_results": {"notes": ["By Löwdin's projections, Cl1's p orbital along the axis of Vzz holds 1.76 electrons, and the two across it 1.94 each on average; Cl2's p orbital along the axis of Vzz holds 1.71 electrons, and the two across it 1.94 each on average; Cl3's p orbital along the axis of Vzz holds 1.95 electrons, and the two across it 1.84 each on average. These counts move charge from anions to cations, so they compare only between sites with like neighbours, and to about 0.03 electron. In our tests such counts followed large changes of a gradient, but not always those of about 10%.", "At Na1, Na2 and Mn, a coarser mesh of k-points may change the gradient by up to a quarter, or by 0.04 × 10²¹ V/m² where it is small.", "Where the asymmetry is near 1, Vzz's sign and axis say little.", "The remaining notes are on the crystal's structure and ground state.", "The crystal's relaxation moved far from the starting structure.", "The electrons with a U may settle in several states, and this is the lowest that a search found in this cell.", "The crystal comes out as a metal with its U, which suits insulators: a U favours moments, and an order of charges or orbitals that would open a gap can be missed."]}, "run_times": {"this_property": ["r²SCAN+U+rVV10 single point with electric field gradients, 2 runs (13 atoms, spin-polarised): 67 s (320 k-points) and 2.5 min (675 k-points) on 16 vCPUs (Intel Xeon).", "r²SCAN+U+rVV10 single point (13 atoms, 320 k-points, spin-polarised): 2.0 min on 16 vCPUs (Intel Xeon).", "Together these used 89 vCPU-minutes."]}}